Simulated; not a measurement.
{"formula": "Sr2DyNbO6", "space_group": "P2_1/c", "property": "point defect", "of": {"defect": "N on O's site", "site": ["O", "4e", 0.351, 0.2253, 0.0453]}, "method": {"name": "HSE06 supercell at one k-point, with the atoms held where r²SCAN left them after a search in PBEsol, and corrected for its size", "program": "VASP 6.6.1, with our DFT code for the band gap and the permittivities, and pydefect 0.10.1 for the correction"}, "notes": ["Only the nearest neighbours are listed, so longer bonds may be left out.", "In such a compound of Nb, HSE06's gap may be too wide as well as too narrow, and the levels' depths err with it.", "The remaining notes are on the crystal's structure and ground state.", "Dy is calculated as trivalent, with its 4f electrons held in the core, so their moment and levels are left out. Its PAW file is pslibrary's, regenerated with an added f projector that was set by agreement with VASP.", "The gap in r²SCAN is usually too narrow, but the 4f levels that are left out, above all Pr's and Tb's, can really lie inside a wide gap, and make the real one narrower still."], "caution": "Some of these results are doubtful; see the notes after them.", "values": {"host_band_gap_eV": 4.87, "stable_charges": null, "transition_levels": [{"charges": "+3/+2", "above_valence_band_eV": 1.44, "below_conduction_band_eV": 3.43}, {"charges": "+2/-1", "above_valence_band_eV": null, "below_conduction_band_eV": null}]}, "structure": {"cell": {"a": 5.806, "b": 5.887, "c": 10.067, "beta": 125.01}, "sites": [["Sr", "4e", 0.2583, 0.0375, 0.7496], ["Dy", "2a", 0, 0, 0], ["Nb", "2d", 0.5, 0, 0.5], ["O", "4e", 0.1837, 0.0243, 0.2654], ["O", "4e", 0.2676, 0.6968, 0.0416], ["O", "4e", 0.351, 0.2253, 0.0453]], "relaxed_in": "r²SCAN", "starting_structure": "a calculated one from the Open Quantum Materials Database"}, "ground_state": {"method": "r²SCAN", "program": "our DFT code", "energy_above_hull_meV_per_atom": 0, "magnetic_order_without_4f_moments": "none"}, "notes_on_the_results": {"notes": ["Charges from +3 to −1 were calculated, in a supercell of 80 atoms whose images lie 11.6 Å apart. There, at one mean-value k-point, away from Γ, VASP relaxed 22 defect structures with PBEsol, and then, with r²SCAN, the best at each charge that the defect held. A relaxation stops, often at its first step in the second functional, once it is predicted to gain under 4 meV more in the first or 8 meV in the second, and that gain is counted. One that runs out of steps may have up to 50 meV left. The size correction (after Kumagai and Oba) uses a static permittivity of 29 to 35 by axis. Of three sites it is on the one that is lowest at a charge of −1, by 0.01 and 0.06 eV in PBEsol. Its other charges were started only there, and on another site its levels may differ.", "VASP then ran HSE06 on five of the defect's structures and on the perfect cell, with the atoms held. Those are the states that were stable in r²SCAN or might become so, and the hybrid hasn't tested any other charge. The valence-band top is the perfect cell's highest level, moved by r²SCAN's step from its k-point to the true top, and the gap of 4.9 eV is HSE06's by our DFT code. The 4f electrons of Dy are held in the core, so any band edge, level or trapping that they would bring is left out.", "The study in r²SCAN has these doubts. The closed shell at a charge of +1 came out unstable beside a stable open one, from whose structure it wasn't started. So a lower form or spin of it may have been missed, and its energy and levels aren't settled. The hybrid ran only on its structures, so a level beside a charge of +1 isn't settled here either.", "As the Fermi level rises through the gap, the defect's charge seems to go from +3 to +2, then −1. (+3/+2) lies 1.44 eV above the valence-band top and 3.43 eV below the conduction-band bottom. (+2/−1) isn't settled, and came out 2.04 eV above the valence-band top and 2.83 eV below the conduction-band bottom. It takes more than one electron at once (negative U), and there the charge +1 lies 0.08 eV higher and 0 lies 0.11 eV higher.", "Counting from the valence-band top, the study from r²SCAN's energies, in the same gap, has (+3/+2) at 1.27 eV; (+2/0) at 1.96 eV; (0/−1) at 1.99 eV. Not all of that study's levels are settled.", "At a charge of −1, it has 1 Nb at 1.88 Å, 1 Dy at 2.26 Å and 1 Sr at 2.55 Å, where O had 1 Nb at 2.01 Å, 1 Dy at 2.25 Å and 1 Sr at 2.54 Å. At a charge of +2, with one unpaired electron and 61% of the atoms' spin on one N, it has 1 O at 1.38 Å and 1 Nb at 2.11 Å, where O had 1 Nb at 2.01 Å, 1 Dy at 2.25 Å and 1 Sr at 2.54 Å (of which 1 Sr is now 3.63 Å away and 1 Dy is now 2.53 Å away), and lies 1.1 Å off the site. At a charge of +3, it has 2 O at 1.45 to 1.50 Å and 1 Nb at 2.07 Å, where O had 1 Nb at 2.01 Å, 1 Dy at 2.25 Å and 1 Sr at 2.54 Å (of which 1 Sr is now 3.97 Å away and 1 Dy is now 2.72 Å away), and lies 1.3 Å off the site.", "In r²SCAN another spin lay about as low at a charge of +3. The hybrid wasn't run with that spin, so such a charge may be more stable than it seems here."], "on_the_method": {"known_error": "Only two deep acceptors' levels were checked, which were 0.06 and 0.13 eV deeper than measured."}}, "run_times": {"this_property": ["Our DFT code, r²SCAN single point (20 atoms, 36 k-points): 15 s on 4 vCPUs (AMD EPYC).", "Our DFT code, HSE06 single point with band energies (20 atoms, 24 k-points, bands at 5 k-points): 1.9 min on 16 vCPUs (AMD EPYC).", "Our DFT code, r²SCAN single point with band energies (20 atoms, 64 k-points, bands at 4 k-points): 21 s on 4 vCPUs (AMD EPYC).", "Our DFT code, r²SCAN DFPT Γ-point phonons, permittivity and Born charges with their ground state (20 atoms, 36 k-points, 144-point k-mesh for the field's response in a reduced basis): 8.5 min on 16 vCPUs (AMD EPYC).", "pydefect, finite-size charge corrections, 28 runs: 2 to 4 s each on 4 vCPUs, summing to 73 s.", "Its runs, timed or not, include those on the perfect crystal, and the semilocal search for the defect's structures."]}}